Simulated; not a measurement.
{"material": "amorphous SiO₂/largely crystalline HfO₂ with an oxide layer of 50% Ga and 50% Y", "family": "dipole layers between amorphous silica and largely crystalline hafnia", "design": {"dopant": "Ga", "codopant": "Y", "share": 50}, "added_cations_1e14_per_cm2": {"Ga": 3.63, "Y": 3.63}, "method": "Learned potentials made this structure. NEP89 quenched the two films, and PET-MAD relaxed them, and then, with every mass set to 25 u, melted the middle of the stack at 5000 K, held it at 3200 K for 4.5 ps, cooled it to 1400 K in 9 ps and then to 100 K, and relaxed it. r²SCAN at 500 eV (PAW, Γ point, dipole correction) then relaxed it for up to 12 steps, towards 0.12 eV/Å. Atoms tagged 0 stayed where the potentials put them, and those tagged 2 moved as one body. The undoped stacks' and crystalline oxides' values were calculated beforehand in the DFT code, with the same PAW files. A threshold shift is the vacuum step of a blank, which is the same stack with a layer of HfO₂, less this stack's.", "check_against_measurements": "This method missed its check: for six elements, differences between mean shifts were 0.32 V off, where 0.25 was allowed and predicting no change gives 0.44. That supports a large change's direction, and not its size. The other quantities are unchecked. No measured shift was compared for Ga. Measured with Y alone, in other stacks: −0.14 V for 0.1 nm of its oxide, and −0.22 V for 0.7 nm (Zheng et al., IEEE Transactions on Electron Devices, 2022).", "limits": "There is no silicon channel, gate metal or fixed charge, and the layer was put at the interface by hand. The potentials have no explicit long-range electrostatics. PET-MAD's energies favour large dipoles more than r²SCAN's do, so it probably exaggerates differences between layers. The slab's free faces can set its gap. The melt's height is fixed by an assumed volume for each oxide, which the added thickness mostly repeats.", "note": "This is one small glass. Its step scatters from glass to glass by 0.6 to 1.2 V, depending on the layer, so only the mean of many is a prediction. A state's shares are as the DFT code divides it among the atoms, and another division would give other shares.", "zero_of_the_shifts": "The blank only adds HfO₂ to HfO₂, which should shift nothing, yet its vacuum step lies 0.26 ± 0.05 V from that of the stack with no layer, for an unknown cause. So the zero of these shifts is unsure by about that much, and those from the blank were mostly more negative than the measured ones. This layer's mean shift is negative from the blank and positive from the stack with no layer, so the calculation doesn't show which way it moves a threshold.", "threshold_shift_of_all_cells_V": {"mean": -0.249, "standard_error": 0.071, "cells": 126, "mean_from_the_stack_with_no_layer": 0.009}, "r2SCAN": {"vacuum_step_hafnia_less_silica_eV": -0.61, "slab_gap_eV": 3.888, "highest_filled_state_shares": {"O": 0.95, "Si": 0.0, "Hf": 0.05, "Y": 0.0, "Ga": 0.0}, "lowest_empty_state_shares": {"O": 0.55, "Si": 0.04, "Hf": 0.18, "Y": 0.06, "Ga": 0.16}, "threshold_shift_V": -1.03, "largest_force_left_eV_per_angstrom": 0.087, "dopants": {"Ga": {"effective_coordination_number": 3.88, "oxygen_bond_angstrom": 1.854, "share_of_its_oxygens_on_Si": 0.36, "share_of_its_oxygens_on_Hf": 0.71}, "Y": {"effective_coordination_number": 5.33, "oxygen_bond_angstrom": 2.272, "share_of_its_oxygens_on_Si": 0.42, "share_of_its_oxygens_on_Hf": 0.79}}, "Si_O_Si_bridges": 41, "oxygens_on_one_Si": 14, "O_O_bonds": 0}, "HSE06_on_that_structure": {"vacuum_step_hafnia_less_silica_eV": -0.652, "slab_gap_eV": 4.934}, "structure_from_the_learned_potentials": {"cell_angstrom": [10.5, 10.5, 29.0], "elements": "O O Si O Si O Si O O O O Si O Si O O Si O O O O O O Si O O O O Si O O O Si Si Si O O Si O O Si O Si O O Si Si O O Si O Si Si O Si Si O O O O O O O O O O O Si O O Si Si O O Hf Hf O O O Hf Hf O O O O Hf Hf O Hf O Hf Hf O O O O O O O Hf Hf O O O O O O O O O Hf Hf O O O Hf Hf O O Hf O Hf O O O O Hf O Hf Hf O Hf Hf O O O O O Hf O Hf O O O Y O Y O O O O O O Y O O Ga Y Ga O O O Ga Ga", "tags": "00001100111011010101000000110000100001011011001110101111010001100100101011122122111212212221211121221111211112211212122221222111222112221212122111111111111111111111", "positions_angstrom": [[2.664, 7.051, 7.538], [5.564, 3.476, 8.01], [6.219, 0.589, 7.04], [2.446, 10.055, 8.95], [9.653, 8.573, 16.097], [5.104, 9.168, 11.069], [6.163, 3.412, 6.509], [1.375, 8.033, 5.505], [6.59, 10.213, 13.086], [6.26, 5.906, 9.768], [9.748, 4.559, 11.194], [8.824, 4.387, 7.327], [0.175, 8.125, 12.798], [4.722, 2.639, 11.874], [7.292, 1.156, 8.152], [8.846, 2.052, 10.571], [5.41, 6.345, 6.016], [3.826, 7.218, 9.831], [6.736, 7.254, 5.706], [9.773, 0.006, 9.394], [0.376, 8.959, 7.757], [8.032, 5.595, 8.007], [9.531, 3.603, 8.567], [0.558, 3.048, 8.589], [3.46, 4.846, 8.588], [6.916, 9.828, 6.305], [3.264, 2.428, 12.657], [5.122, 1.142, 11.396], [0.179, 8.973, 6.158], [4.008, 6.889, 5.322], [3.392, 2.081, 8.61], [5.607, 4.732, 5.692], [10.102, 3.021, 11.129], [7.649, 8.38, 6.497], [3.836, 6.4, 8.465], [9.908, 4.815, 6.187], [5.872, 1.86, 6.043], [5.773, 9.886, 14.49], [5.21, 6.528, 7.614], [0.902, 8.753, 10.411], [6.681, 6.212, 11.33], [7.77, 8.082, 8.108], [4.249, 7.814, 11.261], [8.031, 7.087, 10.639], [9.162, 8.438, 5.86], [3.307, 0.58, 7.987], [7.534, 6.728, 9.046], [6.488, 0.092, 15.832], [7.38, 5.359, 12.478], [0.934, 4.253, 6.081], [3.16, 6.454, 16.458], [4.21, 3.451, 8.873], [8.334, 0.821, 9.557], [1.731, 8.44, 18.613], [0.748, 9.708, 9.124], [6.084, 10.365, 11.531], [0.987, 2.714, 5.46], [4.542, 3.484, 10.495], [1.383, 4.032, 7.61], [1.86, 5.415, 5.448], [4.829, 0.07, 7.736], [0.916, 2.826, 10.124], [5.325, 6.83, 11.994], [2.594, 0.757, 6.532], [7.766, 3.491, 6.528], [5.831, 3.164, 12.911], [0.278, 0.039, 5.652], [2.464, 6.873, 5.918], [2.875, 8.02, 12.096], [0.528, 1.597, 7.841], [1.397, 8.727, 11.965], [1.073, 1.298, 6.311], [9.44, 8.841, 17.725], [1.613, 1.439, 14.573], [3.889, 4.875, 19.401], [2.356, 8.646, 23.258], [0.885, 8.649, 21.864], [9.689, 10.381, 19.928], [8.856, 8.657, 21.657], [2.358, 1.644, 23.257], [0.665, 10.1, 18.415], [4.865, 0.245, 19.908], [1.787, 10.26, 16.732], [1.21, 10.397, 23.678], [6.564, 6.695, 17.224], [2.357, 5.142, 23.255], [10.273, 3.395, 22.142], [10.062, 3.386, 19.992], [7.61, 5.147, 23.242], [3.655, 6.894, 23.628], [5.02, 6.896, 22.152], [8.838, 1.853, 19.414], [3.653, 10.395, 23.633], [7.592, 6.599, 19.564], [1.63, 10.281, 12.49], [7.66, 3.655, 19.087], [8.856, 1.646, 21.66], [4.24, 10.398, 14.34], [0.888, 5.144, 21.859], [5.017, 10.396, 22.154], [8.218, 1.231, 16.228], [0.954, 5.311, 13.704], [6.096, 5.265, 15.194], [4.536, 8.809, 17.579], [3.602, 8.65, 21.672], [7.362, 10.449, 10.543], [10.1, 6.928, 19.998], [9.826, 1.418, 17.632], [0.611, 7.837, 15.987], [6.132, 8.647, 21.858], [5.021, 3.395, 22.151], [9.115, 5.201, 19.564], [4.989, 4.639, 17.705], [6.134, 1.644, 21.865], [1.753, 1.043, 19.138], [10.275, 6.896, 22.14], [2.627, 8.344, 16.926], [8.907, 6.899, 23.61], [6.464, 10.394, 23.676], [7.609, 8.647, 23.243], [8.86, 5.148, 21.657], [7.328, 3.805, 14.112], [1.21, 3.396, 23.678], [8.905, 10.399, 23.62], [3.606, 1.643, 21.671], [0.776, 3.574, 15.776], [8.596, 8.346, 19.591], [4.846, 3.34, 20.082], [7.611, 1.645, 23.248], [10.272, 10.399, 22.145], [3.654, 3.392, 23.627], [5.582, 0.037, 18.045], [3.522, 1.772, 19.586], [6.134, 5.147, 21.857], [6.465, 3.4, 23.673], [1.212, 6.893, 23.673], [2.585, 3.561, 18.703], [8.904, 3.398, 23.613], [1.718, 3.54, 13.982], [3.606, 5.142, 21.671], [7.036, 4.631, 17.436], [0.888, 1.647, 21.863], [6.466, 6.898, 23.671], [5.766, 8.291, 14.698], [10.452, 5.577, 15.794], [8.882, 4.979, 14.429], [10.247, 0.64, 13.606], [6.814, 9.053, 18.949], [9.433, 10.078, 15.443], [8.498, 1.943, 14.329], [8.632, 7.499, 15.409], [7.277, 3.122, 16.153], [9.053, 5.264, 17.523], [2.09, 2.101, 16.8], [3.348, 3.688, 15.239], [4.717, 6.714, 19.84], [5.735, 7.573, 18.614], [9.63, 6.104, 12.587], [4.261, 5.073, 15.982], [7.33, 1.126, 18.165], [0.198, 2.529, 12.579], [4.156, 1.424, 17.67], [6.805, 7.063, 15.456], [2.928, 0.734, 13.444]]}, "structure_after_r2SCAN": {"cell_angstrom": [10.5, 10.5, 29.0], "elements": "O O Si O Si O Si O O O O Si O Si O O Si O O O O O O Si O O O O Si O O O Si Si Si O O Si O O Si O Si O O Si Si O O Si O Si Si O Si Si O O O O O O O O O O O Si O O Si Si O O Hf Hf O O O Hf Hf O O O O Hf Hf O Hf O Hf Hf O O O O O O O Hf Hf O O O O O O O O O Hf Hf O O O Hf Hf O O Hf O Hf O O O O Hf O Hf Hf O Hf Hf O O O O O Hf O Hf O O O Y O Y O O O O O O Y O O Ga Y Ga O O O Ga Ga", "tags": "00001100111011010101000000110000100001011011001110101111010001100100101011122122111212212221211121221111211112211212122221222111222112221212122111111111111111111111", "positions_angstrom": [[2.664, 7.051, 7.538], [5.564, 3.476, 8.01], [6.219, 0.589, 7.04], [2.446, 10.055, 8.95], [9.382, 8.538, 15.841], [5.036, 9.148, 10.951], [6.163, 3.412, 6.509], [1.375, 8.033, 5.505], [6.442, 10.21, 12.97], [6.201, 5.895, 9.702], [9.651, 4.602, 11.089], [8.824, 4.387, 7.327], [0.078, 8.128, 12.722], [4.622, 2.584, 11.782], [7.292, 1.156, 8.152], [8.771, 2.054, 10.514], [5.41, 6.345, 6.016], [3.748, 7.203, 9.826], [6.736, 7.254, 5.706], [9.778, 0.004, 9.407], [0.376, 8.959, 7.757], [8.032, 5.595, 8.007], [9.531, 3.603, 8.567], [0.558, 3.048, 8.589], [3.46, 4.846, 8.588], [6.916, 9.828, 6.305], [3.128, 2.392, 12.471], [5.051, 1.132, 11.196], [0.179, 8.973, 6.158], [4.008, 6.889, 5.322], [3.392, 2.081, 8.61], [5.607, 4.732, 5.692], [9.994, 3.064, 11.053], [7.649, 8.38, 6.497], [3.836, 6.4, 8.465], [9.908, 4.815, 6.187], [5.872, 1.86, 6.043], [5.555, 9.837, 14.313], [5.21, 6.528, 7.614], [0.883, 8.651, 10.331], [6.579, 6.185, 11.267], [7.77, 8.082, 8.108], [4.175, 7.819, 11.238], [7.937, 7.087, 10.631], [9.162, 8.438, 5.86], [3.307, 0.58, 7.987], [7.501, 6.725, 9.03], [6.246, 0.018, 15.659], [7.248, 5.26, 12.357], [0.934, 4.253, 6.081], [2.84, 6.391, 16.26], [4.21, 3.451, 8.873], [8.314, 0.797, 9.529], [1.448, 8.404, 18.372], [0.75, 9.694, 9.12], [6.001, 10.357, 11.407], [0.987, 2.714, 5.46], [4.527, 3.533, 10.475], [1.383, 4.032, 7.61], [1.86, 5.415, 5.448], [4.829, 0.07, 7.736], [0.868, 2.841, 10.13], [5.252, 6.825, 11.949], [2.594, 0.757, 6.532], [7.766, 3.491, 6.528], [5.699, 3.045, 12.862], [0.278, 0.039, 5.652], [2.464, 6.873, 5.918], [2.813, 8.037, 12.088], [0.528, 1.597, 7.841], [1.316, 8.701, 11.9], [1.073, 1.298, 6.311], [9.138, 8.809, 17.461], [1.437, 1.426, 14.401], [3.543, 4.872, 19.149], [1.987, 8.62, 22.997], [0.516, 8.623, 21.603], [9.381, 10.339, 19.68], [8.487, 8.631, 21.396], [1.989, 1.618, 22.996], [0.378, 10.062, 18.187], [4.543, 0.21, 19.66], [1.465, 10.206, 16.49], [0.841, 10.371, 23.417], [6.29, 6.699, 16.978], [1.988, 5.116, 22.994], [9.904, 3.369, 21.881], [9.737, 3.362, 19.741], [7.241, 5.121, 22.981], [3.286, 6.869, 23.366], [4.651, 6.87, 21.891], [8.519, 1.83, 19.178], [3.285, 10.369, 23.372], [7.275, 6.573, 19.31], [1.482, 10.287, 12.319], [7.35, 3.636, 18.839], [8.488, 1.62, 21.399], [4.041, 10.372, 14.145], [0.52, 5.119, 21.598], [4.649, 10.37, 21.893], [7.96, 1.179, 16.031], [0.819, 5.333, 13.572], [5.892, 5.213, 15.003], [4.239, 8.779, 17.308], [3.233, 8.624, 21.41], [7.333, 10.408, 10.488], [9.778, 6.907, 19.735], [9.535, 1.383, 17.406], [0.34, 7.803, 15.763], [5.763, 8.621, 21.597], [4.652, 3.369, 21.89], [8.796, 5.179, 19.321], [4.718, 4.636, 17.496], [5.765, 1.618, 21.604], [1.455, 1.032, 18.868], [9.906, 6.87, 21.879], [2.328, 8.306, 16.682], [8.538, 6.873, 23.349], [6.095, 10.368, 23.415], [7.24, 8.622, 22.982], [8.491, 5.122, 21.396], [7.213, 3.748, 13.971], [0.841, 3.37, 23.417], [8.536, 10.373, 23.359], [3.237, 1.617, 21.41], [0.581, 3.55, 15.582], [8.285, 8.323, 19.331], [4.501, 3.331, 19.828], [7.243, 1.619, 22.986], [9.903, 10.373, 21.884], [3.285, 3.366, 23.366], [5.286, 0.0, 17.804], [3.234, 1.749, 19.333], [5.765, 5.121, 21.596], [6.096, 3.374, 23.412], [0.843, 6.868, 23.412], [2.275, 3.542, 18.423], [8.536, 3.372, 23.352], [1.543, 3.545, 13.819], [3.237, 5.116, 21.41], [6.754, 4.621, 17.194], [0.519, 1.621, 21.601], [6.097, 6.872, 23.41], [5.508, 8.242, 14.461], [10.29, 5.535, 15.679], [8.756, 4.939, 14.3], [10.077, 0.621, 13.445], [6.502, 9.025, 18.706], [9.192, 10.047, 15.202], [8.337, 1.91, 14.156], [8.366, 7.495, 15.111], [7.055, 3.07, 15.964], [8.77, 5.257, 17.291], [1.804, 2.049, 16.614], [3.175, 3.67, 15.011], [4.391, 6.697, 19.578], [5.436, 7.539, 18.367], [9.498, 6.13, 12.517], [4.017, 5.065, 15.781], [7.026, 1.099, 17.949], [0.031, 2.562, 12.505], [3.866, 1.381, 17.418], [6.561, 7.018, 15.209], [2.752, 0.747, 13.281]]}, "run_times": ["melt and quench of 2 cells with the learned potential PET-MAD, 64 runs (164 atoms): 1,965 to 5,488 s each on 4 vCPUs (AMD EPYC, Intel Xeon).", "r²SCAN relaxation, 127 runs (164 atoms): 103 to 983 s each on 16 vCPUs (AMD EPYC, Intel Xeon).", "HSE06 single point, 4 runs (164 atoms): 441 to 606 s each on 16 vCPUs (AMD EPYC)."]}